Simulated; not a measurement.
{"formula": "Ga8BiAs7", "space_group": "F-43m", "property": "phonon spectrum", "method": {"name": "harmonic phonons by finite displacements in r²SCAN", "program": "The DFT code for the forces and phonopy 4.13 for the interpolation, with our own scripts for the force constants and sums", "known_error": "In our tests of r²SCAN on insulators without moments, the highest optical frequency at Γ, without any longitudinal shift, was typically 1.3% from the measured one (91 crystals) and the entropy at 298 K 1.2% (62), with nine in ten within about 6 and 4%, but one soft polar mode was 30% too low."}, "notes": ["The force constants are from frozen waves at 3 distinct wavevectors, on a superlattice that is at least 16 Å across.", "The sums over the modes are given whether or not the crystal survives to each temperature, and leave out anharmonicity and thermal expansion.", "An instability between the calculated wavevectors could be missed, as could a weak one to a uniform strain.", "The Debye temperature is that of a Debye spectrum with the same mean frequency, and can lie far from the usual one, which rests on the sound waves.", "The dispersion's lines are in the reciprocal axes of the conventional cell, and run from Γ up to the wave that doubles the primitive cell. A point with * is interpolated, which is least sure for the lowest branches, and can make a real mode imaginary. Without the LO–TO splitting, its longitudinal modes may be too low at ζ = 0, and any interpolated point is less sure.", "The vibrations are calculated without spin–orbit coupling, which can shift them with such heavy atoms.", "The remaining notes are on the crystal's structure and ground state.", "Without spin–orbit coupling, the gap in r²SCAN of a compound of Pb, Bi or Po can be far wider than the real one, as it is in PbTe and Bi₂Te₃.", "With spin–orbit coupling a gap in r²SCAN is usually too narrow, so it needn't be nearer the real one than the gap without."], "caution": "Some of these results are doubtful; see the notes after them.", "structure": {"cell": {"a": 11.507}, "sites": [["Ga", "16e", 0.1312, 0.1312, 0.1312], ["Ga", "16e", 0.6246, 0.6246, 0.6246], ["Bi", "4a", 0, 0, 0], ["As", "4b", 0.5, 0.5, 0.5], ["As", "24g", 0.0001, 0.25, 0.25]], "relaxed_in": "r²SCAN", "starting_structure": "an ordered model of a disordered alloy, made by putting other elements into a structure from the Materials Project or the Crystallography Open Database and relaxing it with the learned potential PET-OMat"}, "values": {"has_imaginary_modes": false, "highest_frequency_cm-1": 269, "optical_frequencies_at_gamma_cm-1": [47, 47, 47, 59, 59, 59, 61, 61, 77, 77, 77, 79, 79, 79, 186, 186, 186, 208, 208, 208, 208, 219, 219, 219, 223, 224, 224, 232, 232, 232, 234, 234, 234, 239, 243, 243, 243, 248, 248, 256, 256, 256, 256, 256, 256], "frequencies_at_zone_boundary_cm-1": {"L": [42, 42, 51, 51, 65, 65, 70, 73, 79, 79, 79, 98, 98, 103, 103, 105, 121, 124, 163, 163, 169, 169, 170, 176, 212, 212, 220, 220, 221, 228, 230, 230, 230, 239, 239, 241, 245, 245, 248, 248, 251, 251, 252, 252, 256, 260, 260, 267], "X": [51, 51, 69, 69, 72, 74, 74, 74, 74, 91, 91, 101, 101, 102, 109, 110, 123, 127, 148, 148, 149, 159, 181, 181, 193, 199, 217, 217, 220, 226, 230, 232, 232, 232, 236, 236, 243, 245, 245, 249, 249, 252, 253, 256, 262, 262, 263, 269]}, "dispersion_cm-1": {"(ζ, 0, 0)": {"ζ = 0": [0, 0, 0, 47, 47, 47, 59, 59, 59, 61, 61, 77, 77, 77, 79, 79, 79, 186, 186, 186, 208, 208, 208, 208, 219, 219, 219, 223, 224, 224, 232, 232, 232, 234, 234, 234, 239, 243, 243, 243, 248, 248, 256, 256, 256, 256, 256, 256], "ζ = 1/2*": [37, 37, 54, 54, 57, 66, 67, 69, 74, 74, 79, 79, 79, 88, 88, 92, 93, 169, 169, 170, 175, 182, 192, 192, 209, 212, 220, 220, 224, 230, 232, 233, 233, 234, 237, 237, 244, 244, 246, 248, 248, 252, 252, 254, 255, 259, 259, 263], "ζ = 1": [51, 51, 69, 69, 72, 74, 74, 74, 74, 91, 91, 101, 101, 102, 109, 110, 123, 127, 148, 148, 149, 159, 181, 181, 193, 199, 217, 217, 220, 226, 230, 232, 232, 232, 236, 236, 243, 245, 245, 249, 249, 252, 253, 256, 262, 262, 263, 269]}, "(ζ, ζ, 0)": {"ζ = 0": [0, 0, 0, 47, 47, 47, 59, 59, 59, 61, 61, 77, 77, 77, 79, 79, 79, 186, 186, 186, 208, 208, 208, 208, 219, 219, 219, 223, 224, 224, 232, 232, 232, 234, 234, 234, 239, 243, 243, 243, 248, 248, 256, 256, 256, 256, 256, 256], "ζ = 1/2*": [37, 53, 55, 63, 65, 67, 74, 78, 80, 82, 85, 87, 91, 94, 96, 97, 102, 148, 152, 164, 169, 173, 177, 188, 203, 207, 210, 220, 225, 229, 232, 232, 236, 237, 240, 242, 245, 246, 247, 248, 249, 250, 251, 253, 255, 260, 260, 263], "ζ = 1": [51, 51, 69, 69, 72, 74, 74, 74, 74, 91, 91, 101, 101, 102, 109, 110, 123, 127, 148, 148, 149, 159, 181, 181, 193, 199, 217, 217, 220, 226, 230, 232, 232, 232, 236, 236, 243, 245, 245, 249, 249, 252, 253, 256, 262, 262, 263, 269]}, "(ζ, ζ, ζ)": {"ζ = 0": [0, 0, 0, 47, 47, 47, 59, 59, 59, 61, 61, 77, 77, 77, 79, 79, 79, 186, 186, 186, 208, 208, 208, 208, 219, 219, 219, 223, 224, 224, 232, 232, 232, 234, 234, 234, 239, 243, 243, 243, 248, 248, 256, 256, 256, 256, 256, 256], "ζ = 1/4*": [27, 27, 50, 50, 56, 62, 62, 63, 68, 78, 78, 80, 80, 80, 89, 89, 90, 167, 176, 176, 186, 188, 188, 192, 215, 215, 222, 223, 223, 231, 231, 231, 231, 238, 238, 240, 243, 243, 243, 248, 249, 249, 253, 253, 253, 258, 258, 262], "ζ = 1/2": [42, 42, 51, 51, 65, 65, 70, 73, 79, 79, 79, 98, 98, 103, 103, 105, 121, 124, 163, 163, 169, 169, 170, 176, 212, 212, 220, 220, 221, 228, 230, 230, 230, 239, 239, 241, 245, 245, 248, 248, 251, 251, 252, 252, 256, 260, 260, 267]}}, "density_of_states": {"bin_width_cm-1": 20, "percent_of_modes": [0, 1, 6, 12, 12, 4, 2, 3, 7, 4, 7, 16, 21, 5]}, "mean_frequency_cm-1": 171, "mean_frequency_by_element_cm-1": {"Ga": 171, "Bi": 103, "As": 181}, "debye_temperature_of_the_mean_frequency_K": 328, "widest_gap_cm-1": 0, "zero_point_energy_meV_per_atom": 31.8, "vibrational_free_energy_meV_per_atom": {"50 K": 31, "100 K": 27, "200 K": 8, "298 K": -23, "600 K": -158, "1000 K": -396}, "vibrational_entropy_J_per_K_mol_atoms": {"50 K": 4.1, "100 K": 11.8, "200 K": 24.9, "298 K": 33.9, "600 K": 50.7, "1000 K": 63.3}, "isochoric_heat_capacity_J_per_K_mol_atoms": {"50 K": 7.3, "100 K": 15.3, "200 K": 21.6, "298 K": 23.3, "600 K": 24.5, "1000 K": 24.8}, "isochoric_specific_heat_at_298_K_J_per_g_K": 0.289, "mean_on_site_force_constant_N_per_m": {"Ga": 144, "Bi": 190, "As": 168}, "rms_displacement_along_one_axis_at_298_K_Å": {"Ga": 0.097, "Bi": 0.096, "As": 0.088}, "rms_displacement_along_one_axis_at_0_K_Å": {"Ga": 0.044, "Bi": 0.034, "As": 0.041}}, "ground_state": {"method": "r²SCAN", "program": "dft", "energy_above_hull_meV_per_atom": 37, "magnetic_order": "none"}, "notes_on_the_results": {"notes": ["With so small a gap the electrons are smeared by 0.15 eV, as a metal's are, which can put some of them across it.", "The band gap in r²SCAN is too small for Born charges, so the LO–TO splitting is left out near Γ, and the top of each band of modes may be too low. So may the highest frequency, and any gap between the bands may be too wide or not be real.", "The zone's boundary is listed only where a wave doubles the cell. The softest mode there has 50% of its kinetic energy on Bi, 33% on Ga and 17% on As, and moves the atoms mostly across the wavevector. Bi moves furthest.", "The spectrum has no gap wider than 6 cm⁻¹."]}, "run_times": {"this_property": ["r²SCAN single point (16 atoms, 6×6×6 k-mesh): 19 s on 4 vCPUs (AMD EPYC).", "r²SCAN single point, 26 runs: from 51 s (16 atoms, 6×6×6 k-mesh) to 3.6 min (32 atoms, 108 k-points) on 16 vCPUs, summing to 57 min.", "phonopy, phonon spectrum and thermal properties from given force constants (16 atoms): 2 s on 4 vCPUs (Intel Xeon).", "phonopy, phonon density of states from given force constants (16 atoms): 1 s on 4 vCPUs (Intel Xeon).", "phonopy, phonon dispersion from given force constants (16 atoms): 1 s on 4 vCPUs (Intel Xeon).", "Together these used 15 vCPU-hours."]}}